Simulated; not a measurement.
{"fragment": "Ir(EtCp)", "formula": "IrC7H9", "abbreviations": {"EtCp": "ethylcyclopentadienyl, C7H9"}, "face": "IrSi(011)", "about": "Part of a network of reactions for the thermal atomic layer deposition of IrSi on itself. The slab was cut from the crystal at rev-vdW-DF2's lattice (a = 5.556, b = 3.295, c = 6.265 Å), and is 7.4 Å thick, with its lowest 50% of atoms held and Si outermost. In rev-vdW-DF2 it had the lowest surface energy, by only 1 to 3%, of 38 endings of 9 low-index faces that aren't polar, each in its smallest cell, at chemical potentials midway between those of the film's equilibria with its two neighbouring solids. In rev-vdW-DF2's tests of this slab with Cl, CO and an adatom, a finer k-mesh than the energies' moved an energy of adsorption by up to 0.03 eV (1.6%), and more held layers by 0.07 eV (4.1%), where the percentages are of those energies' mean size.", "method": "Plane-wave PAW DFT. rev-vdW-DF2 made the structures and vibrations, from starts that learned potentials proposed, and r²SCAN+rVV10, optB88-vdW and RPBE are single points on those structures. optB88-vdW is close kin to rev-vdW-DF2, so their agreement shows little, and RPBE has no dispersion, so it binds large fragments too weakly. A star marks what is adsorbed. Each fragment is alone in its cell on a clean face, where a film that grows is crowded and rough. Energies are electronic, with no zero-point energy unless they say so. The slab is Ir48Si48, with its lowest 48 atoms held, in a cell of 1.57 nm² by 25 Å, with a dipole correction. Its k-mesh is 2×2 shifted for structures and 2×2 shifted for energies, which are extrapolated from a Gaussian smearing of 0.2 eV. Each energy had a search for lower electronic states. rev-vdW-DF2's also tested for a magnet, and the other methods have spin only where it found one. Free molecules and solids were relaxed in rev-vdW-DF2 too, in cells and meshes of their own, and each method has one cutoff for them and the slab. Atoms count as bonded within 1.22 times the sum of their covalent radii plus 0.1 Å, and hollows of different stacking aren't told apart. Wavenumbers are with the slab held still, so by the reduced mass the stretch of a bond to one of its atoms is too low, by up to about half where that atom is much the lighter.", "search": "The learned potential PET-MAD relaxed 112 starts, which were made by docking it at random sites. It then tried 96 changes to the lowest. Another learned potential relaxed 144 more starts. DFT relaxed 5 of the proposed structures.", "known_errors": ["Against 9 binding energies of H, O and small molecules on Ru, Rh and Ir, derived from measurements, the mean absolute error was 0.33 eV (29% of the mean size) in rev-vdW-DF2, 0.49 (43%) in r²SCAN+rVV10, 0.33 (29%) in optB88-vdW and 0.29 (25%) in RPBE. In rev-vdW-DF2, all of them were too strong. RPBE's error is mostly that of NH₃ and two alkanes, which it binds too weakly or not at all. In rev-vdW-DF2, 7 differences between them of over 0.2 eV (0.61 on average) were 25% off, and 100% had the right sign. So rev-vdW-DF2 missed our pass mark (0.2 eV and 25%, with differences under 50% off and 85% right in sign). Trends between faces are barely tested. No measured case had a halogen, a precursor or a large ligand, or was on Mo or a compound.", "In all 26 whole reactions that were checked against tabulated enthalpies (of metal halides, carbonyls and RuO₄), all four methods put the way from the gaseous precursor to the film too far uphill, by a mean 1.6 to 1.9 eV a molecule (47% to 57% of the mean size). Their spread doesn't show this error, and how it's shared among the steps is unknown.", "A random 75 early fragments were searched again, about three times as hard and from another seed. In rev-vdW-DF2 that found a state over 0.1 eV lower (3% of a mean formation energy) in 6 of them, by at most 0.8 eV. The larger ones among them had had about 50 to 65 starts on PET-MAD, where later ones have 112."], "formation_energy_eV": {"reaction": "Ir(solid) + 7 CH4(g) → Ir(EtCp)* + 9.5 H2(g)", "rev-vdW-DF2": 5.65, "r²SCAN+rVV10": 6.1, "optB88-vdW": 5.71, "RPBE": 7.21, "range": "1.56 eV, 25% of their mean size (0.45 eV without RPBE)", "signs": "agree"}, "in_rev-vdW-DF2": {"bonded": "Ir to 2 Ir and 2 Si", "bonds_to_the_slab_Å": {"Ir1–Si(s)": [2.34, 2.34], "Ir1–Ir(s)": [2.79, 2.8]}, "own_bonds_Å": {"C2–C6": 1.53, "Ir1–C9": 2.25, "C6–C9": 1.5, "Ir1–C10": 2.24, "C9–C10": 1.44, "Ir1–C12": 2.21, "C10–C12": 1.44, "Ir1–C14": 2.2, "C12–C14": 1.44, "Ir1–C16": 2.24, "C9–C16": 1.44, "C14–C16": 1.44}, "bader_charge_e": -0.41, "bader_charges_e": {"Ir1": -0.41, "C2": 0.02, "C6": 0.07, "C9": -0.06, "C10": -0.1, "C12": -0.09, "C14": -0.09, "C16": -0.09}, "work_function_eV": {"clean": 4.95, "with_it": 4.18}, "d_band_centre_of_the_bonded_atoms_when_clean_eV": -2.11, "largest_move_of_a_slab_atom_Å": 0.21, "wavenumbers_cm-1": "30 39 58 83 91 129 135 162 229 265 320 338 373 419 561 574 615 765 806 809 815 857 877 886 968 1004 1024 1036 1046 1059 1186 1209 1248 1293 1334 1346 1363 1376 1417 1442 1448 1455 2908 2937 2956 3001 3008 3134 3142 3151 3158", "structure_Å": "Ir1 0.00 0.00 1.55; C2 1.48 -3.24 3.11; H3 1.14 -3.21 2.06; H4 0.65 -3.63 3.72; H5 2.31 -3.95 3.18; C6 1.92 -1.85 3.58; H7 2.80 -1.52 3.00; H8 2.24 -1.90 4.63; C9 0.86 -0.80 3.47; C10 1.09 0.63 3.40; H11 2.07 1.10 3.39; C12 -0.18 1.30 3.33; H13 -0.34 2.37 3.26; C14 -1.21 0.30 3.36; H15 -2.28 0.48 3.34; C16 -0.57 -0.99 3.47; H17 -1.08 -1.95 3.52; Ir(s) -0.87 0.81 -0.99; Ir(s) 1.12 -1.16 -0.73; Si(s) -1.19 -1.42 0.11; Si(s) 1.36 1.20 0.07"}, "run_times": ["a search for a fragment's poses with the learned potential PET-MAD (113 atoms): 1,086 s on 16 vCPUs (Intel Xeon).", "relaxations with a learned potential, and not DFT (113 atoms): 19 s on one shared H100.", "rev-vdW-DF2 relaxation of a slab, 6 runs (96 to 113 atoms): 55 to 1,183 s each on 16 vCPUs (AMD EPYC, Intel Xeon).", "rev-vdW-DF2 single point on a slab, with a search for lower electronic states, 3 runs (96 to 113 atoms): 29 to 266 s each on 16 vCPUs (AMD EPYC).", "r²SCAN+rVV10 single point on a slab, with a search for lower electronic states, 2 runs (96 to 113 atoms): 116 to 186 s each on 16 vCPUs (AMD EPYC).", "optB88-vdW single point on a slab, with a search for lower electronic states, 2 runs (96 to 113 atoms): 31 to 44 s each on 16 vCPUs (AMD EPYC).", "RPBE single point on a slab, with a search for lower electronic states, 2 runs (96 to 113 atoms): 21 to 49 s each on 16 vCPUs (AMD EPYC, Intel Xeon).", "rev-vdW-DF2 force constants of an adsorbate by finite differences in the DFT code, 3 runs (113 atoms): 684 to 743 s each on 16 vCPUs (AMD EPYC)."]}